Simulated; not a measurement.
{"formula": "Sr3Fe2O5", "space_group": "Immm", "property": "band gap and magnetic moments under pressure", "method": {"name": "r²SCAN+U (U = 2.5 eV on Fe), from cells of slightly less and more volume with the shape and atoms relaxed, at 0 K", "program": "dft", "known_error": "In our tests of r²SCAN on nine mostly stiff crystals without moments, the gap's dE/d ln V was on average 1.0 eV from the measured one and its dE/dP 7 meV per GPa, though a soft crystal's error per GPa can be many times that, and those tests say nothing of a magnet's slopes."}, "notes": ["The remaining notes are on the crystal's structure and ground state.", "In our tests on oxides, the gap in r²SCAN with a U missed measured ones by 0.5 eV on average, and was about as often too wide as too narrow.", "r²SCAN+U can choose the wrong magnetic order, or give one to a crystal that really has none."], "caution": "The crystal's structure or ground state is in some doubt; see the notes after the results.", "structure": {"cell": {"a": 3.502, "b": 3.971, "c": 20.945}, "sites": [["Sr", "2a", 0, 0, 0], ["Sr", "4i", 0, 0, 0.1878], ["Fe", "4i", 0, 0, 0.4036], ["O", "2c", 0.5, 0.5, 0], ["O", "4i", 0, 0, 0.3073], ["O", "4j", 0.5, 0, 0.0955]], "relaxed_in": "r²SCAN+U (U = 2.5 eV on Fe)", "starting_structure": "a calculated one from the Materials Project"}, "values": {"gap_slope_with_pressure_meV_per_GPa": -22.1, "gap_slope_with_log_volume_eV": 2.29, "least_direct_gap_slope_with_log_volume_eV": 1.98, "log_moment_slope_with_log_volume": 0.09, "hydrostatic_bulk_modulus_GPa": 103}, "ground_state": {"method": "r²SCAN+U", "program": "dft", "energy_above_hull_meV_per_atom": 15, "band_gap_eV": 1.45, "magnetic_order": "antiferromagnetic"}, "notes_on_the_results": {"notes": ["With 2% less and more volume (steps of 0.02 in ln V), and the shape and atoms relaxed, in the same magnetic order, the pressure changes by +2.15 and −1.98 GPa, which is a bulk modulus of 103 GPa. Each 1% of volume changes a by 0.53%, b by 0.23% and c by 0.23%.", "The r²SCAN+U gap changes by −47 meV when squeezed and by +45 meV when stretched, so dE/d ln V is 2.29 eV and dE/dP is −22.1 meV per GPa.", "The least direct gap changes by −40 meV when squeezed and by +39 meV when stretched, so its dE/d ln V is 1.98 eV and its dE/dP is −19.1 meV per GPa.", "The integral of the spin density's size, which is 0.78 μB per atom, changes by −0.18% when squeezed and by +0.17% when stretched, so d ln m/d ln V is 0.09.", "The remaining notes are on the crystal's structure and ground state.", "The lowest calculated mixture of competing phases rests on the fitted energy of Fe, with which that metal's compounds are usually off by 0.1 eV for each of its atoms, and seldom by over 0.3. Alloys and other metal-rich compounds of Fe are left out in r²SCAN+U, and one of them might lower the mixture."]}, "run_times": {"this_property": ["r²SCAN+U relaxation in a fixed cell, 7 runs (20 atoms, 162 k-points, spin-polarised): from 25 s (2 steps) to 43 s (5 steps) on 16 vCPUs (AMD EPYC), summing to 3.8 min.", "r²SCAN+U single point with band energies, 3 runs (20 atoms, 162 k-points, spin-polarised): from 27 s to 31 s (both of those: bands at 42 k-points) on 16 vCPUs (AMD EPYC), summing to 86 s.", "Together these used 84 vCPU-minutes."]}}